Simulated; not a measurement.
{"formula": "TlMnAsI6", "space_group": "P312", "property": "Bader charges", "method": {"name": "r²SCAN+U+rVV10 (U = 1.7 eV on Mn), with Bader's analysis of the density", "program": "our DFT code", "known_error": "In our tests on over 100 crystals, our DFT code's and VASP's mean charges of an element differed by 0.01 e in the median, and by about 0.3 e at most, in perchlorates, where our DFT code's match a calculation with all the electrons."}, "notes": ["A Bader charge is not an oxidation state: in a salt it's usually smaller, and in an alloy it also counts how the atoms share the space.", "Our own script averages the atoms' charges, and gives any maximum of the density on a bond between two like atoms of a non-metal or metalloid to those atoms.", "The values leave out spin–orbit coupling.", "The remaining notes are on the crystal's structure and ground state.", "In our tests on five chlorides and bromides, the gap in r²SCAN with a U was up to 1.5 eV too narrow.", "With spin–orbit coupling a gap in r²SCAN+U+rVV10 is usually too narrow, so it needn't be nearer the real one than the gap without.", "r²SCAN+U+rVV10 can choose the wrong magnetic order, or give one to a crystal that really has none."], "caution": "The crystal's structure or ground state is in some doubt; see the notes after the results.", "values": {"mean_charges_e": {"Tl": 0.61, "Mn": 1.21, "As": 0.67, "I": -0.42}, "mean_basin_volumes_Å3": {"Tl": 32.6, "Mn": 13.6, "As": 18.5, "I": 47.3}}, "structure": {"cell": {"a": 7.412, "c": 7.409}, "sites": [["Tl", "1a", 0, 0, 0], ["Mn", "1d", "1/3", "2/3", 0.5], ["As", "1f", "2/3", "1/3", 0.5], ["I", "6l", -0.003, 0.366, 0.7255]], "relaxed_in": "r²SCAN+U+rVV10 (U = 1.7 eV on Mn)", "starting_structure": "a calculated one from the Alexandria database"}, "ground_state": {"method": "r²SCAN+U+rVV10", "program": "our DFT code", "energy_above_hull_meV_per_atom": 47, "magnetic_order": "antiferromagnetic"}, "notes_on_the_results": {"notes": ["The remaining notes are on the crystal's structure and ground state.", "The spins lie 7.4 Å or more apart and hardly couple, so they would be paramagnetic at all but the lowest temperatures.", "The ground state's band edges weren't searched for again with spin–orbit coupling, so its gap with that may be too wide."]}, "run_times": {"this_property": ["Our DFT code, r²SCAN+U+rVV10 single point with Bader charges (18 atoms, 90 k-points, spin-polarised): 2.1 min on 16 vCPUs (Intel Xeon)."]}}